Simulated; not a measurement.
{"formula": "MgTiO3", "space_group": "R-3", "property": "the gap and the moments in a hybrid functional", "method": {"name": "a hybrid functional, starting from the crystal as relaxed in r²SCAN", "program": "dft", "settings": {"hybrid": "B3LYP"}, "run_in": "B3LYP", "as_run": ["The DFT code calculated the crystal as relaxed in r²SCAN, with no atom moved, in B3LYP, which has 20% exact exchange at every range, with parameters fitted to molecules."], "in_general": "Bands and any moments are made self-consistent in the hybrid from the ground state's magnetic order, with atoms held and without spin–orbit coupling. The less a crystal screens, the more exact exchange it needs. In our tests against 125 nonmagnetic solids' measured gaps, HSE06 was mostly nearer where PBE0 gave under 5 eV, which averaged 0.5 too wide. PBE0 was nearer above. Beyond 6.5 eV both fell short. The DFT code gives the levels and the moments, and our own scripts find the band edges among them."}, "notes": ["The DFT code calculated the crystal as relaxed in r²SCAN, with no atom moved, in B3LYP, which has 20% exact exchange at every range, with parameters fitted to molecules."], "values": {"band_gap_by_B3LYP_in_eV": 5.56}, "structure": {"cell": {"a": 5.054, "c": 13.879}, "sites": [["Mg", "6c", 0, 0, 0.1454], ["Ti", "6c", 0, 0, 0.356], ["O", "18f", 0.0177, 0.3717, 0.92]], "relaxed_in": "r²SCAN", "starting_structure": "a measured one from the Crystallography Open Database"}, "notes_on_the_results": {"notes": ["Band gap (B3LYP): 5.56 eV, indirect, from Γ to a point near k = (0.17, 0.33, 0.46). The least direct gap is 5.58 eV, at a point near k = (0.02, 0.43, 0.33). r²SCAN's own gap is 4.06 eV, from a point near k = (0.43, −0.41, 0.33) to a point near k = (0.17, 0.33, 0.46), and its least direct gap is 4.07 eV. Here k is in the reciprocal axes of the conventional cell."]}, "run_times": {"this_calculation": ["B3LYP single point with band energies (10 atoms, 4×4×4 k-mesh, bands at 4 k-points): 43 s on 16 vCPUs (Intel Xeon)."]}}